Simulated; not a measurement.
{"formula": "La8Zn2In", "space_group": "C2/m", "property": "relaxed structure and formation energy", "method": {"name": "r²SCAN", "program": "dft", "known_error": "On alloys and other crystals with few anions or none in our tests, it missed measured formation enthalpies by 0.05 eV per atom and volumes by 1.5% on average. Its competing phases and elements may have used any of our builds. Put on one zero, their energies agreed within 0.13 meV per atom in nine of ten, but about one magnetic run in fifty ended in another state."}, "notes": ["A learned potential took the relaxation's first steps, and DFT finished it. No distortion of lower symmetry was looked for, except any that an order of spins or orbitals brings, so the crystal may be unstable against one.", "The hull is built from a list of measured and predicted phases of these elements, in the same method. Most of those were relaxed by a learned potential and then loosely by DFT, which in a few left the potential's cell as it was.", "The states at the Fermi level are averaged over about 0.1 eV.", "A label such as La1 counts that element's sites, in the structure's order.", "The formation energy is relative to double hcp La, hcp Zn and tetragonal In.", "Our list of phases has no other structure of this formula, so none was compared."], "values": {"formation_energy_eV_per_atom": -0.247, "energy_above_hull_meV_per_atom": 27, "cohesive_energy_eV_per_atom": 3.59, "band_gap_eV": 0.0, "states_at_fermi_level_per_eV_per_atom": 1.01, "unenhanced_sommerfeld_coefficient_mJ_per_K2_per_mol_of_atoms": 2.37, "density_g_per_cm3": 6.45, "volume_Å3_per_atom": 31.78, "magnetic_order": "none", "dimensions_of_bonding": 3, "is_polar": false, "nearest_neighbours_Å": {"La–Zn": 2.96, "La–In": 3.4}, "neighbours": {"La1": "2 Zn at 3.14 Å, 9 La at 3.38 to 3.92 Å and 1 In at 3.43 Å", "La2": "3 Zn (1 at 2.96 and 2 at 3.60 Å), 1 In at 3.40 Å and 8 La at 3.57 to 3.99 Å [distorted cuboctahedron]", "La3": "3 Zn (1 at 3.10 and 2 at 3.45 Å), 10 La at 3.58 to 4.11 Å and 2 In at 4.13 Å", "La4": "1 Zn at 3.15 Å, 9 La at 3.38 to 4.06 Å and 2 In at 3.43 Å [1 more Zn at 4.06 Å]", "Zn": "9 La at 2.96 to 3.60 Å", "In": "12 La (2 at 3.40, 6 at 3.43 and 4 at 4.13 Å) [distorted cuboctahedron]"}, "lowest_mixture_of_other_formulas": [{"formula": "La2Zn", "space_group": "I4/mmm", "share_of_atoms": 0.545, "formation_energy_eV_per_atom": -0.242, "structure_is_by_analogy": true}, {"formula": "La3In", "space_group": "P6_3/mmc", "share_of_atoms": 0.364, "formation_energy_eV_per_atom": -0.392, "structure_is_by_analogy": true}, {"formula": "La", "share_of_atoms": 0.091}], "energy_above_that_mixture_meV_per_atom": 27}, "structure": {"cell": {"a": 18.583, "b": 5.075, "c": 8.184, "beta": 115.07}, "sites": [["La", "4i", 0.0878, 0, 0.4633], ["La", "4i", 0.1783, 0, 0.9765], ["La", "4i", 0.3146, 0, 0.708], ["La", "4i", 0.4659, 0, 0.2406], ["Zn", "4i", 0.3176, 0, 0.3321], ["In", "2a", 0, 0, 0]], "relaxed_in": "r²SCAN", "before_relaxation": {"source": "a calculated one from the Alexandria database", "space_group": "C2/m", "cell": {"a": 18.402, "b": 5.108, "c": 8.165, "beta": 114.22}, "sites": [["La", "4i", 0.0903, 0, 0.4631], ["La", "4i", 0.1774, 0, 0.9678], ["La", "4i", 0.3155, 0, 0.7164], ["La", "4i", 0.465, 0, 0.2418], ["Zn", "4i", 0.3141, 0, 0.3327], ["In", "2a", 0, 0, 0]]}}, "notes_on_the_results": {"notes": ["The La₃In in the mixture lies 6 meV per atom below a measured form, which is in space group Pm-3m (COD 1538828).", "No lower state came from starting with parallel or opposed spins."]}, "run_times": {"relaxation_and_ground_state": ["The learned potential PET-MAD, first guess at the structure, which DFT may not use (11 atoms): 11 s on 4 vCPUs (Intel Xeon).", "r²SCAN single point, 2 runs (11 atoms): 25 s (120 k-points, light settings) and 50 s (24 k-points, spin-polarised) on 4 vCPUs (AMD EPYC).", "r²SCAN single point, 22 runs (11 atoms): from 17 s to 75 s (both of those: 120 k-points, spin-polarised, light settings) on 16 vCPUs, summing to 9.6 min.", "r²SCAN relaxation (11 atoms, 135 k-points, 7 steps): 29 s on 16 vCPUs (AMD EPYC).", "r²SCAN single point with band energies (11 atoms, 135 k-points, bands at 204 k-points): 26 s on 16 vCPUs (AMD EPYC).", "Together these used 2.9 vCPU-hours."]}}